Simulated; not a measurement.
{"formula": "Ba2Ca(BO3)2", "space_group": "R-3m", "property": "elastic stiffness", "method": {"name": "r²SCAN, from the stresses under small strains with the atoms relaxed, at 0 K", "program": "dft", "known_error": "In our tests of r²SCAN on semiconductors and insulators without moments, the bulk modulus was typically 6% from the measured one (167 crystals), and the shear modulus 4%, mostly too high (57)."}, "notes": ["The remaining notes are on the crystal's structure and ground state.", "The gap in r²SCAN is typically 20 to 30% too narrow, by our tests."], "caution": "Some of these results are doubtful; see the notes after them.", "values": {"bulk_modulus_GPa": null, "shear_modulus_GPa": null, "young_modulus_GPa": null, "poisson_ratio": null, "elastically_stable": null, "elastic_constants_GPa": null, "density_g_per_cm3": 4.72}, "structure": {"cell": {"a": 5.496, "c": 17.451}, "sites": [["Ba", "6c", 0, 0, 0.2198], ["Ca", "3a", 0, 0, 0], ["B", "6c", 0, 0, 0.4175], ["O", "18h", 0.1454, 0.8546, 0.5832]], "relaxed_in": "r²SCAN", "starting_structure": "a calculated one from the Open Quantum Materials Database"}, "ground_state": {"method": "r²SCAN", "program": "dft", "energy_above_hull_meV_per_atom": 5, "magnetic_order": "none"}, "notes_on_the_results": {"notes": ["A strain of about 1% moves atoms by up to 0.52 Å, and that cell ends about 3 meV per atom below the relaxed crystal. So the crystal is unstable, or only a small barrier keeps it from a lower structure, and there are no reliable elastic constants. Atoms of the site O move furthest, one of them roughly along [011], under the strain ε₁ = −0.2%, ε₂ = −0.8%, ε₆ = −0.9% (x along a and y in the plane of a and b).", "A linear fit to the stresses all the same gives, in GPa, C₁₁ = 106, C₁₂ = 227, C₁₃ = 66.6, C₃₃ = 75.5, C₄₄ = 18.3, C₁₄ = 55.7 (atoms relaxed under strains of about 1%, x along a and y in the plane of a and b). By those the crystal would be mechanically unstable, but such a fit can't show that it is. These numbers may be far off, and don't count as results.", "That fit includes the lower structure's stress, so its numbers aren't this crystal's.", "The remaining notes are on the crystal's structure and ground state.", "The crystal lies 5 meV per atom above another structure of this formula, a measured one (COD 1510656) in space group C2/m."]}, "run_times": {"this_property": ["r²SCAN relaxation in a fixed cell for the elastic constants, 4 runs (11 atoms, 162 k-points): from 11 s (6 steps) to 17 s (9 steps) on 16 vCPUs (AMD EPYC), summing to 56 s."]}}